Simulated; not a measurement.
{"formula": "BaAu2SnS4", "space_group": "C222_1", "property": "point defect", "of": {"defect": "Al on Sn's site"}, "method": {"name": "r²SCAN+rVV10 supercell at one k-point, searched from several starting structures in PBEsol, corrected for its size, and set against HSE06's band edges", "program": "VASP 6.6.1, with our DFT code for the band edges and the permittivity, and pydefect 0.10.1 for the correction", "known_error": "Twenty-four acceptors' levels were 0.26 eV from measured ones on average, and mostly too deep; formation energies were 0.5 eV off for Schottky and Frenkel pairs, nearly all in halides, and a like calculation of neutral oxygen vacancies was 0.8 eV off."}, "notes": ["Charges from +1 to −1 were calculated, in a supercell of 48 atoms whose images lie 11.0 Å apart. There, at one mean-value k-point, away from Γ, VASP relaxed eight defect structures with PBEsol, and then, with r²SCAN+rVV10, the best at each charge that the defect held. A relaxation stops, often at its first step in the second functional, once it is predicted to gain under 4 meV more in the first or 8 meV in the second, and that gain is counted. One that runs out of steps may have up to 50 meV left. The size correction (after Kumagai and Oba) uses a static permittivity of 9.9 to 13.0 by axis.", "Only the nearest neighbours are listed, so longer bonds may be left out."], "caution": "Some of these results are doubtful; see the notes after them.", "structure": {"cell": {"a": 6.709, "b": 10.991, "c": 10.955}, "sites": [["Ba", "4b", 0, 0.2201, 0.25], ["Au", "8c", 0.003, 0.0932, 0.5971], ["Sn", "4a", 0.499, 0, 0], ["S", "8c", 0.2152, 0.3222, 0.0055], ["S", "8c", 0.2137, 0.4885, 0.3202]], "relaxed_in": "r²SCAN+rVV10", "starting_structure": "a calculated one from the Open Quantum Materials Database"}, "values": {"host_band_gap_eV": 1.48, "stable_charges": [0, -1], "transition_levels": [{"charges": "0/-1", "above_valence_band_eV": 0.05, "below_conduction_band_eV": 1.43, "kind": "shallow acceptor"}], "formation_energy_with_fermi_level_at_valence_band_top_eV": {"0": 0.75, "-1": 0.8}, "formation_energy_with_fermi_level_in_mid_gap_eV": 0.06, "growth_for_these_energies": {"favours_the_defect": "most", "chemical_potentials_from_elements_at_0_K_eV": {"Al": -3.24, "Sn": -1.44}, "in_equilibrium_with": ["solid AuS from our own calculations", "solid BaAl₂S₄ from OQMD", "solid BaAu₂S₂"]}}, "ground_state": {"method": "r²SCAN+rVV10", "program": "our DFT code", "energy_above_hull_meV_per_atom": 0, "magnetic_order": "none"}, "notes_on_the_results": {"notes": ["Aligned by the mean electrostatic potential, HSE06's valence-band top lies 0.28 eV below r²SCAN+rVV10's, and its conduction-band bottom 0.22 eV above r²SCAN+rVV10's, whose gap is 0.98 eV with the supercell's settings. These values leave out spin–orbit coupling, which narrows the ground state's gap by 0.08 eV. Unless it is said below, a deep level stays put while those edges move, so its depth changes by that edge's shift.", "The level (0/−1) is shallow: no deeper state of its hole was found by a search that began in PBEsol, and a hydrogen-like model with a calculated band mass of 0.49 free-electron masses binds it by roughly 0.05 eV.", "At a charge of −1, it has 4 S at 2.27 Å, where Sn had 4 S at 2.44 Å.", "With the Fermi level at the valence-band top, the formation energy is 1.26 eV at a charge of +1. By these runs that charge is never stable, and in a larger cell the defect may not keep it.", "With the Fermi level less than 0.68 eV below the conduction-band bottom its energy is below zero, so it would form until it had pushed the Fermi level back.", "The remaining notes are on the crystal's structure and ground state.", "At its size, the gap in r²SCAN+rVV10 is typically 20 to 40% too narrow, by our tests, and can be under half the real one."]}, "run_times": {"this_property": ["Our DFT code, r²SCAN single point, 2 runs (16 atoms): 16 s (32 k-points) and 35 s (108 k-points) on 4 vCPUs (AMD EPYC).", "Our DFT code, r²SCAN single point with band energies (16 atoms, 32 k-points, bands at 54 k-points): 18 s on 16 vCPUs (AMD EPYC).", "Our DFT code, r²SCAN single point with band energies, 2 runs (16 atoms): 30 s (63 k-points, bands at 4 k-points) and 47 s (32 k-points, bands at 8 k-points) on 4 vCPUs.", "Our DFT code, HSE06 single point with band energies (16 atoms, 63 k-points, bands at 1 k-point): 1.9 min on 32 vCPUs (AMD EPYC).", "Our DFT code, r²SCAN DFPT Γ-point phonons, permittivity and Born charges with their ground state (16 atoms, 75 k-points, further k-points of its own for the field's response): 2.8 min on 16 vCPUs (AMD EPYC).", "pydefect, finite-size charge corrections, 11 runs: 2 to 3 s each on 4 vCPUs (Intel Xeon), summing to 28 s.", "Its runs, timed or not, include those on the perfect crystal, and any on an element, but not those behind its hull of competing phases."]}}